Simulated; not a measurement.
{"series": "Responses to fields and strains: Hf0.5Zr0.5O2 with 1 X on cation sites and 1 anion vacancy, in a cell of 32 formula units, as a (111) film at -1% strain", "what_changes": "the element X", "about": "These values are gathered from the members' own records, and the series may have further members that aren't given here. A pair of members is compared in the methods that have both. The methods disagree on it if two put it in opposite orders, each by more than any stated margin, and it's otherwise too close to tell if one is within that margin. Signs are counted likewise. A percentage is null where the mean size is within the margin. Agreement between methods doesn't show that they're right.", "quantities": [{"quantity": "the polar phase's static permittivity normal to the film", "methods_and_checks": ["DFT, for one domain at 0 K, from structures that the learned potential PET-MAD proposed. Each functional has its own relaxations. Against measurements, the static permittivity of stress-free cells in r²SCAN+rVV10 had errors of −31 to +145% (8 values) in HfO2 and its alloys and −11 to +27% (6 values) in ZrO2 and its alloys."], "members": [{"member": "Sr", "r²SCAN+rVV10": 23.4, "r²SCAN": 24.3, "PBEsol": 24.9, "LDA": 23.3}, {"member": "Mg", "r²SCAN+rVV10": 23.2, "r²SCAN": 23.9, "PBEsol": 24.5, "LDA": 23.1}, {"member": "Ca", "r²SCAN+rVV10": 23.4, "r²SCAN": 24.2, "PBEsol": 24.8, "LDA": 23.4}, {"member": "Ba", "r²SCAN+rVV10": 23.3, "r²SCAN": 24.2, "PBEsol": 24.8, "LDA": 23.2}], "agreement": {"margin": 0.2, "all methods": {"on_each_member's_sign": {"agree": 4, "disagree": 0}, "on_each_pair's_order": {"agree": 0, "disagree": 0, "too_close_to_tell": 6}}, "r²SCAN against r²SCAN+rVV10": {"on_each_member's_sign": {"agree": 4, "disagree": 0}, "on_each_pair's_order": {"agree": 0, "disagree": 0, "too_close_to_tell": 6}, "mean_difference": 0.825, "mean_absolute_difference_as_percent_of_the_mean_size": 3.5, "mean_absolute_difference_in_changes_between_members_as_percent_of_their_mean_size": null}, "PBEsol against r²SCAN+rVV10": {"on_each_member's_sign": {"agree": 4, "disagree": 0}, "on_each_pair's_order": {"agree": 0, "disagree": 0, "too_close_to_tell": 6}, "mean_difference": 1.43, "mean_absolute_difference_as_percent_of_the_mean_size": 6.1, "mean_absolute_difference_in_changes_between_members_as_percent_of_their_mean_size": null}, "LDA against r²SCAN+rVV10": {"on_each_member's_sign": {"agree": 4, "disagree": 0}, "on_each_pair's_order": {"agree": 0, "disagree": 0, "too_close_to_tell": 6}, "mean_difference": -0.075, "mean_absolute_difference_as_percent_of_the_mean_size": 0.3, "mean_absolute_difference_in_changes_between_members_as_percent_of_their_mean_size": null}}}, {"quantity": "the polar phase's e33, in C/m²", "methods_and_checks": ["DFT, for one domain at 0 K, from structures that the learned potential PET-MAD proposed. Each functional has its own relaxations. Signs are for an axis along the polarisation, as counted from the fluorite structure. This quantity wasn't checked against measurements in HfO2 or ZrO2."], "members": [{"member": "Sr", "r²SCAN+rVV10": -1.71, "r²SCAN": -1.49, "PBEsol": -1.6, "LDA": -1.88}, {"member": "Mg", "r²SCAN+rVV10": -1.53, "r²SCAN": -1.36, "PBEsol": -1.45, "LDA": -1.68}, {"member": "Ca", "r²SCAN+rVV10": -1.58, "r²SCAN": -1.35, "PBEsol": -1.46, "LDA": -1.72}, {"member": "Ba", "r²SCAN+rVV10": -1.78, "r²SCAN": -1.54, "PBEsol": -1.68, "LDA": -2.0}], "agreement": {"margin": 0.015, "all methods": {"on_each_member's_sign": {"agree": 4, "disagree": 0}, "on_each_pair's_order": {"agree": 5, "disagree": 0, "too_close_to_tell": 1}}, "r²SCAN against r²SCAN+rVV10": {"on_each_member's_sign": {"agree": 4, "disagree": 0}, "on_each_pair's_order": {"agree": 5, "disagree": 0, "too_close_to_tell": 1}, "mean_difference": 0.215, "mean_absolute_difference_as_percent_of_the_mean_size": 13.0, "mean_absolute_difference_in_changes_between_members_as_percent_of_their_mean_size": 25.0}, "PBEsol against r²SCAN+rVV10": {"on_each_member's_sign": {"agree": 4, "disagree": 0}, "on_each_pair's_order": {"agree": 5, "disagree": 0, "too_close_to_tell": 1}, "mean_difference": 0.103, "mean_absolute_difference_as_percent_of_the_mean_size": 6.2, "mean_absolute_difference_in_changes_between_members_as_percent_of_their_mean_size": 14.8}, "LDA against r²SCAN+rVV10": {"on_each_member's_sign": {"agree": 4, "disagree": 0}, "on_each_pair's_order": {"agree": 6, "disagree": 0}, "mean_difference": -0.17, "mean_absolute_difference_as_percent_of_the_mean_size": 10.3, "mean_absolute_difference_in_changes_between_members_as_percent_of_their_mean_size": 29.5}}}, {"quantity": "the polar phase's d33 with its plane clamped, in pm/V", "methods_and_checks": ["DFT, for one domain at 0 K, from structures that the learned potential PET-MAD proposed. Each functional has its own relaxations. Signs are for an axis along the polarisation, as counted from the fluorite structure. This quantity wasn't checked against measurements in HfO2 or ZrO2."], "members": [{"member": "Sr", "r²SCAN+rVV10": -3.26, "r²SCAN": -3.53, "PBEsol": -3.24, "LDA": -2.92}, {"member": "Mg", "r²SCAN+rVV10": -2.47, "r²SCAN": -2.79, "PBEsol": -2.42, "LDA": -2.05}, {"member": "Ca", "r²SCAN+rVV10": -2.87, "r²SCAN": -3.08, "PBEsol": -2.77, "LDA": -2.44}, {"member": "Ba", "r²SCAN+rVV10": -3.18, "r²SCAN": -3.47, "PBEsol": -3.17, "LDA": -2.89}], "agreement": {"margin": 0.05, "all methods": {"on_each_member's_sign": {"agree": 4, "disagree": 0}, "on_each_pair's_order": {"agree": 5, "disagree": 0, "too_close_to_tell": 1}}, "r²SCAN against r²SCAN+rVV10": {"on_each_member's_sign": {"agree": 4, "disagree": 0}, "on_each_pair's_order": {"agree": 6, "disagree": 0}, "mean_difference": -0.272, "mean_absolute_difference_as_percent_of_the_mean_size": 9.3, "mean_absolute_difference_in_changes_between_members_as_percent_of_their_mean_size": 13.1}, "PBEsol against r²SCAN+rVV10": {"on_each_member's_sign": {"agree": 4, "disagree": 0}, "on_each_pair's_order": {"agree": 6, "disagree": 0}, "mean_difference": 0.045, "mean_absolute_difference_as_percent_of_the_mean_size": 1.5, "mean_absolute_difference_in_changes_between_members_as_percent_of_their_mean_size": 11.2}, "LDA against r²SCAN+rVV10": {"on_each_member's_sign": {"agree": 4, "disagree": 0}, "on_each_pair's_order": {"agree": 5, "disagree": 0, "too_close_to_tell": 1}, "mean_difference": 0.37, "mean_absolute_difference_as_percent_of_the_mean_size": 12.6, "mean_absolute_difference_in_changes_between_members_as_percent_of_their_mean_size": 18.7}}}, {"quantity": "the tetragonal phase's static permittivity normal to the film, with its fourfold axis at about 55° to the film's normal", "methods_and_checks": ["DFT, for one domain at 0 K, from structures that the learned potential PET-MAD proposed. Each functional has its own relaxations. Against measurements, the static permittivity of stress-free cells in r²SCAN+rVV10 had errors of −31 to +145% (8 values) in HfO2 and its alloys and −11 to +27% (6 values) in ZrO2 and its alloys."], "members": [{"member": "Sr", "note": "In every method the tetragonal cell has distorted with the cell's own period, and only 37 to 44% of the Hf and Zr that could have eight bonds keep them. That can halve its permittivity.", "r²SCAN+rVV10": 30.1, "r²SCAN": 32.1, "PBEsol": 31.0, "LDA": 29.2}, {"member": "Mg", "note": "In every method the tetragonal cell has distorted with the cell's own period, and only 52 to 70% of the Hf and Zr that could have eight bonds keep them. That can halve its permittivity.", "r²SCAN+rVV10": 37.6, "r²SCAN": 36.8, "PBEsol": 38.5, "LDA": 55.1}, {"member": "Ca", "note": "In every method the tetragonal cell has distorted with the cell's own period, and only 37 to 41% of the Hf and Zr that could have eight bonds keep them. That can halve its permittivity.", "r²SCAN+rVV10": 29.4, "r²SCAN": 30.0, "PBEsol": 30.5, "LDA": 29.6}, {"member": "Ba", "note": "In every method the tetragonal cell has distorted with the cell's own period, and only 44 to 55% of the Hf and Zr that could have eight bonds keep them. That can halve its permittivity.", "r²SCAN+rVV10": 30.2, "r²SCAN": 30.8, "PBEsol": 31.6, "LDA": 30.6}], "agreement": {"margin": 0.4, "all methods": {"on_each_member's_sign": {"agree": 4, "disagree": 0}, "on_each_pair's_order": {"agree": 4, "disagree": 1, "too_close_to_tell": 1}}, "r²SCAN against r²SCAN+rVV10": {"on_each_member's_sign": {"agree": 4, "disagree": 0}, "on_each_pair's_order": {"agree": 5, "disagree": 0, "too_close_to_tell": 1}, "mean_difference": 0.6, "mean_absolute_difference_as_percent_of_the_mean_size": 3.1, "mean_absolute_difference_in_changes_between_members_as_percent_of_their_mean_size": 34.0}, "PBEsol against r²SCAN+rVV10": {"on_each_member's_sign": {"agree": 4, "disagree": 0}, "on_each_pair's_order": {"agree": 5, "disagree": 0, "too_close_to_tell": 1}, "mean_difference": 1.08, "mean_absolute_difference_as_percent_of_the_mean_size": 3.4, "mean_absolute_difference_in_changes_between_members_as_percent_of_their_mean_size": 6.9}, "LDA against r²SCAN+rVV10": {"on_each_member's_sign": {"agree": 4, "disagree": 0}, "on_each_pair's_order": {"agree": 4, "disagree": 0, "too_close_to_tell": 2}, "mean_difference": 4.3, "mean_absolute_difference_as_percent_of_the_mean_size": 14.9, "mean_absolute_difference_in_changes_between_members_as_percent_of_their_mean_size": 224.3}}}, {"quantity": "the monoclinic phase's static permittivity normal to the film, with its long axis (when stress-free) at about 55° to the film's normal, its twofold axis at about 55° to the film's normal and the normal within its acute angle", "methods_and_checks": ["DFT, for one domain at 0 K, from structures that the learned potential PET-MAD proposed. Each functional has its own relaxations. Against measurements, the static permittivity of stress-free cells in r²SCAN+rVV10 had errors of −31 to +145% (8 values) in HfO2 and its alloys and −11 to +27% (6 values) in ZrO2 and its alloys."], "members": [{"member": "Sr", "note": "In every method the monoclinic cell lies 35 to 43% of the way from the pure phase to the tetragonal phase, so its permittivity can be far from an undistorted one's.", "r²SCAN+rVV10": 24.4, "r²SCAN": 22.5, "PBEsol": 23.3}, {"member": "Mg", "note": "In every method the monoclinic cell lies 32 to 40% of the way from the pure phase to the tetragonal phase, so its permittivity can be far from an undistorted one's.", "r²SCAN+rVV10": 21.5, "r²SCAN": 21.2, "PBEsol": 21.7, "LDA": 22.2}, {"member": "Ca", "note": "In every method the monoclinic cell lies 34 to 41% of the way from the pure phase to the tetragonal phase, so its permittivity can be far from an undistorted one's.", "r²SCAN+rVV10": 22.4, "r²SCAN": 21.6, "PBEsol": 22.2}, {"member": "Ba", "note": "In every method the monoclinic cell lies 28 to 43% of the way from the pure phase to the polar phase or the tetragonal phase, so its permittivity can be far from an undistorted one's.", "r²SCAN+rVV10": 28.1, "r²SCAN": 22.8, "PBEsol": 27.2}], "agreement": {"margin": 0.2, "all methods": {"on_each_member's_sign": {"agree": 4, "disagree": 0}, "on_each_pair's_order": {"agree": 6, "disagree": 0}}, "r²SCAN against r²SCAN+rVV10": {"on_each_member's_sign": {"agree": 4, "disagree": 0}, "on_each_pair's_order": {"agree": 6, "disagree": 0}, "mean_difference": -2.07, "mean_absolute_difference_as_percent_of_the_mean_size": 8.6, "mean_absolute_difference_in_changes_between_members_as_percent_of_their_mean_size": 73.9}, "PBEsol against r²SCAN+rVV10": {"on_each_member's_sign": {"agree": 4, "disagree": 0}, "on_each_pair's_order": {"agree": 6, "disagree": 0}, "mean_difference": -0.5, "mean_absolute_difference_as_percent_of_the_mean_size": 2.5, "mean_absolute_difference_in_changes_between_members_as_percent_of_their_mean_size": 21.1}}}]}